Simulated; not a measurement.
{"formula": "Ba2IrGe", "space_group": "R3m", "property": "electric field gradients and quadrupole couplings", "method": {"name": "r²SCAN+rVV10", "program": "our DFT code", "known_error": "In our tests on 74 crystals, 83 quadrupole couplings of various elements lay typically 10% from the measured ones, and within 25% four times in five, though small ones can be far off."}, "notes": ["The gradients are for atoms at rest. Vzz is the tensor's principal value of largest size. A coupling is the size of eQVzz/h, for the isotope's tabulated quadrupole moment Q (Stone, IAEA, INDC(NDS)-0833, 2021). A site's number counts its element's sites in the structure's order. The gradients are calculated with harder PAW data than usual, which can change the gradients at elements other than Ir by about a tenth.", "Spin–orbit coupling is left out, which can move the gradients at and beside Ir. In our tests it moved some heavy elements' by next to nothing, and Bi's in Bi₂Se₃ by over half.", "The gradient at Ir is less sure than the known error says. In our repeats of gradients over 0.3 × 10²¹ V/m² that passed our other checks, our DFT code's and VASP's sizes differed by over a quarter at 17 of 48 sites of Ni and 12 of 44 of Ir, against 4% of all others."], "caution": "Some of these results are doubtful; see the notes after them.", "values": {"sites": {"Ba1": {"Vzz_1e21_V_per_m2": -8.91, "asymmetry": 0.0, "isotope": "137Ba", "quadrupole_coupling_size_MHz": 50.8, "highest_NQR_line_MHz": 25.4}, "Ba2": {"Vzz_1e21_V_per_m2": -8.55, "asymmetry": 0.0, "isotope": "137Ba", "quadrupole_coupling_size_MHz": 48.8, "highest_NQR_line_MHz": 24.4}, "Ge": {"Vzz_1e21_V_per_m2": 9.16, "asymmetry": 0.0, "isotope": "73Ge", "quadrupole_coupling_size_MHz": 43.4, "highest_NQR_line_MHz": 7.23}}}, "structure": {"cell": {"a": 4.348, "c": 26.735}, "sites": [["Ba", "3a", 0, 0, 0], ["Ba", "3a", 0, 0, 0.1625], ["Ir", "3a", 0, 0, 0.4145], ["Ge", "3a", 0, 0, 0.7479]], "relaxed_in": "r²SCAN+rVV10", "starting_structure": "a calculated one from the Alexandria database"}, "ground_state": {"method": "r²SCAN+rVV10", "program": "our DFT code", "energy_above_hull_meV_per_atom": 76, "magnetic_order": "none"}, "notes_on_the_results": {"notes": ["By Löwdin's projections, Ir's d orbitals hold 8.14 electrons, and dxy + dx²−y² − (dxz + dyz)/2 − dz² is −0.08, with z along the axis of Vzz. These counts move charge from anions to cations, so they compare only between sites with like neighbours, and to about 0.03 electron. A positive imbalance makes Vzz more positive, but uneven p orbitals, which aren't counted, often outweigh it.", "At Ba1, Ba2 and Ge, a coarser mesh of k-points may change the gradient by up to a quarter, or by 0.04 × 10²¹ V/m² where it is small."]}, "run_times": {"this_property": ["Our DFT code, r²SCAN+rVV10 single point with electric field gradients, 2 runs (4 atoms, 800 eV cutoff): 52 s (3,200 k-points) and 99 s (8,788 k-points) on 16 vCPUs (AMD EPYC).", "Our DFT code, r²SCAN+rVV10 single point (4 atoms, 1,350 k-points): 38 s on 4 vCPUs (AMD EPYC).", "Together these used 43 vCPU-minutes."]}}